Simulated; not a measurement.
{"material": "perovskite BaZrO₃ with 1 Sc for Zr and 1 F for O in 8 formula units, in the lowest arrangement found, stress-free", "wanted": "its permittivity, soft modes and gap, as a capacitor's dielectric", "series": ["perovskite BaMO₃ with 1 Sc for M and 1 F for O in 8 formula units, in the lowest arrangement found, stress-free: M changes", "perovskite BaZrO₃ with 1 M for Zr and 1 F for O in 8 formula units, in the lowest arrangement found, stress-free: M changes", "perovskite BaZrO₃ with 1 Sc for Zr in 8 formula units, made neutral, in the lowest arrangement found, stress-free: what makes it neutral changes", "perovskite AZrO₃ with 1 Sc for Zr and 1 F for O in 8 formula units, in the lowest arrangement found, stress-free: A changes"], "method": "Plane-wave PAW DFT in VASP 6.6.1 (a patched build, r10), at 0 K and without spin, in a neutral periodic cell, Ba₈Zr₇ScO₂₃F. It has a cutoff of 600 eV, mostly the GW potentials, a correction for Pulay stress, and 8 k-points, moved a quarter of a step off Γ. The learned potential PET-MAD relaxed all 3 distinct arrangements of the added and missing atoms. It then searched for distortions from 40 shaken starts, and PBEsol relaxed its lowest 2 minima and went on from the lowest. Each functional relaxed the atoms and the lattice itself, and went on downhill wherever a vibration at Γ was unstable, alone or with a strain, whose stiffness was taken from the learned potential. So only distortions with this cell's period were tried. Force constants are by central differences: along all 117 directions in PBEsol, and along the soft and polar ones (21 in r²SCAN+rVV10 and 23 in the LDA) in the others, with PBEsol's between the rest. Optical permittivities and Born charges are by perturbation theory, which VASP doesn't have for meta-GGAs. So each permittivity that is labelled r²SCAN+rVV10 has that functional's structure and forces, but PBEsol's optical part and Born charges on that structure. For fields of 1 MV/cm, the atoms are relaxed at fixed strain under the field's forces on their zero-field Born charges, with the symmetry that the field leaves. Gaps are on a finer mesh through Γ. A hybrid's is for the r²SCAN+rVV10 structure, as PBEsol's gap there plus the hybrid's change from it on a coarse mesh. The dielectric-dependent hybrid is PBE0 with its share of exact exchange set to 1 over PBEsol's mean optical permittivity there.", "definitions": "Permittivities are relative and at fixed strain, for one domain with classical ions at 0 K, and have no part from moving walls, hopping defects or carriers. a, b and c are the conventional axes of the ideal perovskite structure, as this cell deforms them. Where it shears them, values along a, b and c are along the three perpendicular directions that lie nearest to them. A mean is a third of the trace. A numerical range is for every force constant being 0.1 eV/Å² stiffer or softer, and a permittivity is given as over a value where a direction that carries a dipole is too flat to resolve. The permittivity between two fields is the change in electric displacement over the change in field, each applied to the relaxed cell. An axis's soft mode is the lowest transverse vibration that gives at least a tenth of the ions' permittivity along it, or else the one that gives most. Where several give about a tenth, a slight change in the forces can change which that is. A negative frequency is an imaginary one. A polar distortion is one that allows a polarisation which the ions on their ideal sites wouldn't, and may be only a dopant's off-centring. Shifts are from the nearest ideal sites, less the anions' mean shift. Their polarisation has no part from the electrons, and includes that of the atoms that move around a dopant or vacancy, which isn't ferroelectricity. Space groups hold within 0.012 Å, and coordinations are Hoppe's effective ones. A cell's framework is the bonds of the cations on Zr's sites, up to 1.3 times each one's mean length. The cell counts as its phase while it keeps most of the ideal framework's bonds, gains few others, and keeps roughly its shape, so it may be tilted, distorted, or rebuilt around a dopant.", "known_errors": ["Against measurements, where the first method is judged by marks that were set beforehand. In these checks alone, a cell with any polar distortion counts as having a 1/ε of 0, since none of the measured crystals is ferroelectric.", "1/ε of zirconates, hafnates, scandates and like perovskites at room temperature, in r²SCAN+rVV10, PBEsol and the LDA: 22 values are off by a mean 10%, 13% and 11%, or with signs −2.5%, −8% and −2.3% (mark 20%). That passes.", "1/ε between undoped oxides or their axes, in r²SCAN+rVV10, PBEsol and the LDA: 20 changes are off by 23%, 24% and 26% of their mean size (mark 50%); the sign is right in 20, 20 and 20 of 20 (mark 80%). That passes. Scored again afterwards, with each polar cell's own permittivity: 20 changes are off by 24%, 26% and 26% of their mean size; the sign is right in 20, 19 and 20 of 20.", "1/ε with doping or alloying, in rutile, perovskites and MgO, where Al in rutile has only a sign, in r²SCAN+rVV10, PBEsol and the LDA: 7 changes are off by 132%, 122% and 136% of their mean size (mark 50%); the sign is right in 8, 5 and 7 of 10 (mark 80%). That misses. Scored again afterwards, with each polar cell's own permittivity: 7 changes are off by 62%, 72% and 63% of their mean size; the sign is right in 8, 6 and 7 of 10.", "The permittivity in a field has no check against measurements for such oxides.", "Undoped oxides' soft modes at room temperature, in r²SCAN+rVV10, PBEsol and the LDA: 11 values are off by a mean 17%, 27% and 15%, or with signs −14%, −27% and −9% (mark 15%). That misses.", "Undoped oxides' lattice constants at room temperature, in r²SCAN+rVV10, PBEsol and the LDA: 12 values are off by a mean 0.2%, 0.3% and 1.2%, or with signs −0.2%, −0.3% and −1.2% (mark 0.5%). That passes.", "Undoped oxides' optical permittivity, which for the first method is PBEsol's on its structure, in r²SCAN+rVV10, PBEsol and the LDA: 7 values are off by a mean 15%, 16% and 15%, or with signs 15%, 16% and 15% (mark 10%). That misses.", "Undoped oxides' gaps, mostly optical ones, in HSE06, the dielectric-dependent hybrid, r²SCAN+rVV10, PBEsol and the LDA: 18 values are off by a mean 8%, 6%, 29%, 42% and 40%, or with signs −2.6%, 3.0%, −29%, −42% and −40% (mark 10%); 11 changes are off by 38%, 20%, 38%, 48% and 43% of their mean size (mark 50%); the sign is right in 10, 11, 10, 9 and 10 of 11 (mark 80%). That passes.", "A ferroelectric cell's permittivity is that of one frozen domain. So a dopant or strain that makes it more polar can lower it here, and yet raise it at room temperature, by bringing the Curie point nearer. No such permittivity has a check against measurements.", "A finer k-mesh moved a soft mode's force constant by up to 0.1 eV/Å² in rutile, anatase and SrTiO₃, which is about 3% of a permittivity of 100, and 30% of one of 1,000. Equivalent axes can differ by as much. Four cases were repeated whole on finer meshes, which moved their gaps by under 1%.", "In the first 63 repeats in Quantum ESPRESSO, with other potentials, PBEsol's 1/ε differed by a median 3%. Soft crystals differed more: KTaO₃'s permittivity was about 330 here and 2,500 there, and BaO's 109 and 75.", "A doped cell is one arrangement, and not an average over them. So the arrangement, and the cell's shape, can decide the sign of a change, and of a trend with the share.", "The learned potential slightly favours polar forms. Of the first 135 cells that were searched again from another seed, two ended lower, by 1 and 4 meV per formula unit. "], "doubts": ["Some of these results are doubtful; see the notes after them."], "static_permittivity_along_a_b_c": {"r²SCAN+rVV10": [42.6, 45.2, 42.5], "PBEsol": [48.3, 53.5, 45.3], "LDA": [43.1, 45.7, 40.5]}, "mean_static_permittivity": {"r²SCAN+rVV10": 43.4, "PBEsol": 49.0, "LDA": 43.1}, "optical_permittivity_along_a_b_c": {"PBEsol on the r²SCAN+rVV10 structure": [4.85, 4.76, 4.86], "PBEsol": [4.84, 4.75, 4.89], "LDA": [4.83, 4.74, 4.89]}, "along b (the most polarisable axis in PBEsol)": {"static_permittivity's_numerical_range": {"r²SCAN+rVV10": [43.6, 47.0], "PBEsol": [51.1, 56.1], "LDA": [44.0, 47.6]}, "permittivity_between_fields_of_±1_MV_per_cm": {"r²SCAN+rVV10": 44.9, "PBEsol": 52.4, "LDA": 45.6}, "polarisation_gained_in_each_field_uC_per_cm2": {"r²SCAN+rVV10": [3.88, 3.9], "PBEsol": [4.57, 4.54], "LDA": [3.96, 3.94]}, "energy_stored_in_each_field_J_per_cm3": {"r²SCAN+rVV10": [1.92, 1.94], "PBEsol": [2.25, 2.25], "LDA": [1.97, 1.96]}}, "soft_mode_along_a_b_c_per_cm": {"r²SCAN+rVV10": [115, 109, 117], "PBEsol": [107, 99, 117], "LDA": [113, 108, 124]}, "its_share_of_the_ions'_permittivity": {"r²SCAN+rVV10": [0.38, 0.48, 0.37], "PBEsol": [0.25, 0.38, 0.34], "LDA": [0.33, 0.51, 0.19]}, "the_cell's_lowest_and_highest_optical_vibration_per_cm": {"PBEsol": [22, 785]}, "gap_eV": {"r²SCAN+rVV10": 3.66, "PBEsol": 3.17, "LDA": 3.21, "HSE06": 4.68, "dielectric-dependent hybrid": 5.04}, "dielectric-dependent_hybrid's_share_of_exact_exchange": 0.207, "space_group": {"r²SCAN+rVV10": "Pm, with a polar distortion", "PBEsol": "Pm, with a polar distortion", "LDA": "Pm, with a polar distortion"}, "a_b_c_A": {"r²SCAN+rVV10": [4.184, 4.199, 4.188], "PBEsol": [4.162, 4.179, 4.183], "LDA": [4.127, 4.142, 4.154]}, "angles_deg": {"r²SCAN+rVV10": [90.0, 90.0, 90.0], "PBEsol": [90.0, 90.0, 90.0], "LDA": [90.0, 90.0, 90.0]}, "volume_per_formula_unit_A3": {"r²SCAN+rVV10": 73.58, "PBEsol": 72.75, "LDA": 71.01}, "mean_polar_shift_of_Zr_along_a_b_c_A": {"r²SCAN+rVV10": [0.0, 0.025, 0.0], "PBEsol": [-0.001, 0.025, 0.0], "LDA": [0.0, 0.024, 0.0]}, "polarisation_of_the_ions'_shifts_by_formal_charges_uC_per_cm2": {"r²SCAN+rVV10": 1.9, "PBEsol": 2.0, "LDA": 2.0}, "mean_angle_at_the_anions_that_join_octahedra_deg": {"r²SCAN+rVV10": 175.6, "PBEsol": 171.7, "LDA": 170.7}, "what_explains_them_in_r²SCAN+rVV10": {"by_element": {"Ba": {"mean_bond_A": 2.956, "shortest_bond_A": 2.856, "coordination": 11.8, "largest_shift_A": 0.05, "mean_PBEsol_born_charge_along_a_b_c_e": [2.71, 2.79, 2.73]}, "Zr": {"mean_bond_A": 2.095, "shortest_bond_A": 1.974, "coordination": 6.0, "largest_shift_A": 0.12, "mean_PBEsol_born_charge_along_a_b_c_e": [6.04, 5.85, 6.04]}, "Sc": {"mean_bond_A": 2.093, "shortest_bond_A": 2.03, "coordination": 5.9, "largest_shift_A": 0.08, "mean_PBEsol_born_charge_along_a_b_c_e": [4.85, 3.75, 4.85]}, "O": {"largest_shift_A": 0.15, "mean_PBEsol_born_charge_along_a_b_c_e": [-2.93, -2.81, -2.94]}, "F": {"largest_shift_A": 0.09, "mean_PBEsol_born_charge_along_a_b_c_e": [-1.32, -2.4, -1.33]}}, "framework's_bonds": {"ideal": 48, "lost": 0, "new": 0}, "valence_edge": {"over_the_mean_potential_at_the_oxygen_cores_eV": 121.81, "elements'_shares": {"O": 0.99}}, "conduction_edge": {"over_the_mean_potential_at_the_oxygen_cores_eV": 125.48, "elements'_shares": {"Zr": 0.86, "Ba": 0.06}}}, "changes": {"from": "perovskite BaZrO₃, stress-free", "1000 over the mean static permittivity": {"r²SCAN+rVV10": 2.4, "PBEsol": 2.4, "LDA": 2.7, "methods_agree_on_the_sign": "yes"}, "the permittivity between fields of ±1 MV/cm along the most polarisable axis": {"r²SCAN+rVV10": -3.5, "PBEsol": -3.8, "LDA": -4.2, "methods_agree_on_the_sign": "yes"}, "the gap, in eV": {"r²SCAN+rVV10": -0.08, "PBEsol": -0.08, "LDA": -0.07, "HSE06": -0.07, "dielectric-dependent hybrid": -0.03, "methods_agree_on_the_sign": "yes"}}, "r²SCAN+rVV10_structure": {"cell_A": [[8.367, 0.0, 0.0], [0.0, 8.398, 0.0], [0.0, 0.0, 8.377]], "fractional_positions": {"Ba": "0.0002 0.9966 0.0000; 0.0002 0.9966 0.5000; 0.9987 0.5052 0.0016; 0.9987 0.5052 0.4984; 0.5005 0.9971 0.0004; 0.5005 0.9971 0.4996; 0.5010 0.5054 0.0005; 0.5010 0.5054 0.4995", "Zr": "0.2501 0.2492 0.2500; 0.2491 0.2641 0.7500; 0.2501 0.7510 0.2500; 0.7501 0.2507 0.2500; 0.7503 0.2493 0.7500; 0.7500 0.7506 0.2500; 0.7502 0.7510 0.7500", "Sc": "0.2494 0.7404 0.7500", "O": "0.2501 0.2423 0.9977; 0.0003 0.2626 0.2500; 0.2388 0.0005 0.2500; 0.2501 0.2423 0.5023; 0.0023 0.2318 0.7500; 0.2502 0.7544 0.0000; 0.9994 0.7381 0.2500; 0.2610 0.4990 0.2500; 0.2502 0.7544 0.5000; 0.0001 0.7644 0.7500; 0.2388 0.4990 0.7500; 0.7502 0.2511 0.9998; 0.4999 0.2393 0.2500; 0.7606 0.0002 0.2500; 0.7502 0.2511 0.5002; 0.4978 0.2531 0.7500; 0.7395 0.0005 0.7500; 0.7501 0.7490 0.0007; 0.5007 0.7603 0.2500; 0.7389 0.5006 0.2500; 0.7501 0.7490 0.4993; 0.5000 0.7441 0.7500; 0.7602 0.4990 0.7500", "F": "0.2606 0.9988 0.7500"}}, "notes_on_the_results": {"doubts": ["In r²SCAN+rVV10, PBEsol and the LDA the cell is polar, so its permittivity may be a frozen ferroelectric's, and far from that at room temperature.", "In r²SCAN+rVV10 and PBEsol a vibration is so flat that the space group, and the directions of any tilts or polarisation, aren't settled."]}, "run_times": ["a search with the learned potential PET-MAD (40 atoms): 300 s on 16 vCPUs (AMD EPYC).", "PBEsol relaxation in VASP, 3 runs (40 atoms): 447 to 731 s each on 32 vCPUs (AMD EPYC).", "PBEsol forces on displaced atoms in VASP, 8 runs (40 atoms): 1,432 to 2,791 s each on 32 vCPUs (AMD EPYC, Intel Xeon).", "r²SCAN+rVV10 relaxation in VASP, 3 runs (40 atoms): 1,613 to 2,299 s each on 32 vCPUs (AMD EPYC).", "PBEsol permittivity and Born charges by perturbation theory in VASP, 2 runs (40 atoms): 2,267 to 2,548 s each on 32 vCPUs (AMD EPYC, Intel Xeon).", "r²SCAN+rVV10 forces on displaced atoms in VASP, 6 runs (40 atoms): 908 to 1,839 s each on 32 vCPUs (AMD EPYC, Intel Xeon).", "r²SCAN+rVV10 relaxation under constant forces in VASP, 2 runs (40 atoms): 1,572 to 5,756 s each on 32 vCPUs (AMD EPYC, Intel Xeon).", "r²SCAN+rVV10 levels on a fine mesh in VASP (40 atoms): 1,178 s on 32 vCPUs (AMD EPYC).", "PBEsol relaxation under constant forces in VASP, 2 runs (40 atoms): 347 to 418 s each on 32 vCPUs (AMD EPYC).", "PBEsol levels on a fine mesh in VASP, 2 runs (40 atoms): 466 to 847 s each on 32 vCPUs (AMD EPYC, Intel Xeon).", "LDA relaxation in VASP (40 atoms): 632 s on 32 vCPUs (Intel Xeon).", "LDA forces on displaced atoms in VASP, 4 runs (40 atoms): 268 to 1,835 s each on 32 vCPUs (AMD EPYC).", "LDA permittivity and Born charges by perturbation theory in VASP (40 atoms): 2,133 s on 32 vCPUs (Intel Xeon).", "LDA relaxation under constant forces in VASP, 2 runs (40 atoms): 298 to 397 s each on 32 vCPUs (AMD EPYC).", "LDA levels on a fine mesh in VASP (40 atoms): 442 s on 32 vCPUs (Intel Xeon).", "HSE06 single point in VASP (40 atoms): 804 s on 32 vCPUs (AMD EPYC).", "dielectric-dependent hybrid single point in VASP (40 atoms): 815 s on 32 vCPUs (Intel Xeon)."]}